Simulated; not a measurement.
{"formula": "MgSiO3", "space_group": "R-3", "property": "Seebeck coefficient against doping and temperature", "of": {"carriers": "electrons"}, "method": {"name": "Boltzmann equation at a constant relaxation time, on r²SCAN's bands with spin–orbit coupling", "program": "The DFT code and BoltzTraP2 26.3.1", "known_error": "In our only tests with gaps over 1 eV in r²SCAN, on three oxides and TiCoSb, whose gaps reach 2.2 eV, it fell short of all 14 measured coefficients, typically by a third."}, "notes": ["BoltzTraP2 interpolated the bands from 283 k-points that symmetry leaves distinct, and misses further points near the edges by about 2 meV.", "Each mass is that of one parabolic band with as many electrons and the same conductivity or Seebeck coefficient.", "The values without an axis are for grains of all orientations side by side.", "While one sign of carrier conducts, the coefficient depends on how the relaxation time changes with energy, and not on its length. The second set of values has scattering in proportion to the density of states, which in doped crystals missed measurements by more, nearly always falling short, and sometimes had the wrong sign.", "The highest power factor is sought among the dopings of 10¹⁷ to 10²¹ per cm³ that give the coefficient the carriers' own sign, and leave the Fermi level within 0.5 eV of the gap.", "Doping only moves the Fermi level in the static crystal's bands, which is crude at 10²¹ per cm³. Phonon drag and polarons are left out, and whether the crystal can be so doped or so heated isn't calculated.", "The remaining notes are on the crystal's structure and ground state.", "The gap in r²SCAN is typically 20 to 30% too narrow, by our tests."], "caution": "Some of these results are doubtful; see the notes after them.", "values": {"net_doping_per_cm3": [1e+18, 1e+19, 1e+20, 1e+21], "seebeck_coefficient_microvolt_per_K": {"300 K": [-378, -189, -57, null], "600 K": [-467, -273, -106, null], "900 K": [-521, -324, -145, null]}, "seebeck_coefficient_with_scattering_by_density_of_states_microvolt_per_K": {"300 K": [-329, -148, -36, null], "600 K": [-419, -227, -72, null], "900 K": [-471, -276, -104, null]}, "seebeck_coefficient_by_axis_microvolt_per_K": {"a": {"300 K": [-378, -189, -57, null], "600 K": [-467, -273, -106, null], "900 K": [-521, -324, -145, null]}, "c": {"300 K": [-378, -189, -56, null], "600 K": [-467, -273, -106, null], "900 K": [-521, -324, -145, null]}}, "conductivity_over_relaxation_time_1e18_per_ohm_m_s": {"300 K": [0.069, 0.68, 6.5, null], "600 K": [0.067, 0.67, 6.4, null], "900 K": [0.065, 0.65, 6.3, null]}, "conductivity_over_relaxation_time_by_axis_1e18_per_ohm_m_s": {"a": {"300 K": [0.07, 0.7, 6.7, null], "600 K": [0.069, 0.68, 6.6, null], "900 K": [0.067, 0.67, 6.5, null]}, "c": {"300 K": [0.065, 0.65, 6.2, null], "600 K": [0.064, 0.64, 6.1, null], "900 K": [0.062, 0.62, 6.0, null]}}, "fermi_level_above_the_conduction_band_bottom_eV": {"300 K": [-0.05, 0.02, 0.19, null], "600 K": [-0.15, -0.02, 0.17, null], "900 K": [-0.27, -0.09, 0.15, null]}, "conductivity_mass_in_electron_masses": {"300 K": [0.41, 0.41, 0.43, null], "600 K": [0.42, 0.42, 0.44, null], "900 K": [0.43, 0.43, 0.44, null]}, "seebeck_mass_in_electron_masses": {"300 K": [0.41, 0.41, 0.41, null], "600 K": [0.41, 0.41, 0.41, null], "900 K": [0.41, 0.41, 0.42, null]}, "highest_power_factor_over_relaxation_time_1e10_W_per_m_K2_s": {"300 K": 2.7, "600 K": 7.4, "900 K": 13}, "doping_at_that_power_factor_per_cm3": {"300 K": 2e+19, "600 K": 7e+19, "900 K": 1e+20}, "seebeck_coefficient_at_that_power_factor_microvolt_per_K": {"300 K": -130, "600 K": -131, "900 K": -135}, "gap_of_these_bands_eV": 7.1}, "structure": {"cell": {"a": 4.731, "c": 13.562}, "sites": [["Mg", "6c", 0, 0, 0.1404], ["Si", "6c", 0, 0, 0.3422], ["O", "18f", 0.0113, 0.3807, 0.9264]], "relaxed_in": "r²SCAN", "starting_structure": "a calculated one from the Materials Project"}, "ground_state": {"method": "r²SCAN", "program": "dft", "energy_above_hull_meV_per_atom": 109, "magnetic_order": "none"}, "notes_on_the_results": {"notes": ["The bands have a gap of 7.10 eV, against a gap of 7.10 eV without spin–orbit coupling.", "Within 0.3 eV of their bottom, the conduction bands have minima at Γ (one valley).", "A null Seebeck coefficient at one doping is where the Fermi level would lie over 0.5 eV beyond the gap, which wasn't calculated.", "The remaining notes are on the crystal's structure and ground state.", "The crystal lies 109 meV per atom above another structure of this formula, a measured one (COD 1548551) in space group P2_1/c."]}, "run_times": {"this_property": ["r²SCAN+SOC single point with band energies, 3 runs (10 atoms, 100 k-points): from 5 s (bands at 40 k-points) to 14 s (bands at 205 k-points) on 16 vCPUs (AMD EPYC), summing to 27 s.", "BoltzTraP2, band interpolation and Boltzmann transport (10 atoms, 8 bands, 283 irreducible k-points): 10 s on 4 vCPUs (Intel Xeon).", "BoltzTraP2, band interpolation and search for valleys (10 atoms, 8 bands, 283 irreducible k-points): 5 s on 4 vCPUs (Intel Xeon).", "Together these used 8.2 vCPU-minutes."]}}